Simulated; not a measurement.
{"formula": "Li3Ba2TaN4", "space_group": "C2/c", "property": "surface energy and band edges", "of": {"face": "(0 0 1)", "termination": "Li, with BaN at 0.65 Å beneath it as cut"}, "method": {"name": "r²SCAN on a slab, with HSE06 for the band edges that are marked so", "program": "dft", "known_error": "In our tests on ten faces, ionisation energies were on average 0.4 eV off in HSE06 and 0.8 in r²SCAN, and up to 1.1 and 1.7 too low (MgO), and seven faces' affinities 0.3 and 0.4 eV off on average, and up to 0.9 and 1.2; the surface energy is untested."}, "notes": ["The band edges are the crystal's own, and leave out the face's states in the gap.", "The cut breaks 12.6 Ba–N (2.92 to 2.96 Å) and 6.3 Li–N (2.00 Å) bonds per nm², for the two new faces together.", "The slab is bare and stoichiometric. A learned potential (PET-OMat) chose its cut and starting positions, from which r²SCAN relaxed it, with its middle held. A reconstruction may have been missed.", "The values leave out spin–orbit coupling.", "The remaining notes are on the crystal's structure and ground state.", "The gap in r²SCAN is typically 20 to 30% too narrow, by our tests."], "caution": "Some of these results are doubtful; see the notes after them.", "structure": {"cell": {"a": 11.253, "b": 5.655, "c": 11.063, "beta": 118.79}, "sites": [["Li", "4e", 0, 0.1142, 0.25], ["Li", "8f", 0.1788, 0.2103, 0.5451], ["Ba", "8f", 0.1514, 0.2794, 0.1107], ["Ta", "4e", 0, 0.6345, 0.25], ["N", "8f", 0.078, 0.1631, 0.6629], ["N", "8f", 0.1373, 0.4276, 0.387]], "relaxed_in": "r²SCAN", "starting_structure": "a calculated one from the Materials Project", "slab": {"atoms": 60, "thickness_A": 29.1, "surface_cell": {"a": 5.65, "b": 6.3, "gamma": 63.3}}}, "values": {"surface_energy_J_per_m2": 0.92, "ionisation_energy_eV": 3.03, "electron_affinity_eV": 0.2, "ionisation_energy_hse06_eV": 3.39, "electron_affinity_hse06_eV": -0.02, "gap_at_face_eV": 1.98, "empty_surface_states_below_conduction_bottom_eV": 0.85, "tensile_surface_stress_averaged_over_directions_N_per_m": 0.2, "outer_atoms_move_out_from_slab_middle_A": {"Li": -0.24}}, "ground_state": {"method": "r²SCAN", "program": "dft", "energy_above_hull_meV_per_atom": 0, "magnetic_order": "none"}, "notes_on_the_results": {"notes": ["The lowest of the face's empty states lies only 1.05 eV under the vacuum level, and so may reach well outside the face."]}, "run_times": {"this_property": ["The learned potential PET-OMat, first guess at the structure, which DFT may not use (20 atoms): 10 s on 4 vCPUs (Intel Xeon).", "The learned potential PET-OMat, screening and relaxations of candidate slabs, 3 runs (at most 128 atoms): from 2.9 min (1 face) to 12 min (15 faces) on 16 vCPUs, summing to 22 min.", "r²SCAN relaxation in a fixed cell (60 atoms, 6 k-points, cell with vacuum, 7 steps): 83 s on 4 vCPUs (AMD EPYC 9R45).", "r²SCAN relaxation in a fixed cell, 5 runs (cell with vacuum): from 27 s (40 atoms, 9 k-points, 7 steps) to 73 s (100 atoms, 6 k-points, 7 steps) on 16 vCPUs (AMD EPYC), summing to 3.8 min.", "r²SCAN single point, 5 runs: from 7 s (20 atoms, 40 k-points) to 64 s (60 atoms, 8 k-points, cell with vacuum) on 4 vCPUs, summing to 2.0 min.", "r²SCAN single point, 7 runs (cell with vacuum): from 15 s (60 atoms, 6 k-points) to 56 s (100 atoms, 8 k-points) on 16 vCPUs (AMD EPYC), summing to 3.2 min.", "r²SCAN single point with band energies, 3 runs (cell with vacuum): from 55 s (60 atoms, 16 k-points, bands at 29 k-points) to 78 s (100 atoms, 8 k-points, bands at 18 k-points) on 16 vCPUs (AMD EPYC), summing to 3.5 min.", "r²SCAN single point with band energies, 2 runs (20 atoms, bands at 1 k-point): 8 s (24 k-points) and 9 s (30 k-points) on 4 vCPUs (AMD EPYC).", "HSE06 single point with band energies (20 atoms, 30 k-points, bands at 4 k-points): 23 s on 16 vCPUs (AMD EPYC).", "HSE06 single point, 3 runs (6 k-points, cell with vacuum): from 38 s (40 atoms) to 1.9 min (60 atoms) on 16 vCPUs (AMD EPYC), summing to 4.3 min.", "Together these used 10 vCPU-hours.", "These runs were for 3 cuts of its faces together."]}}